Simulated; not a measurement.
{"formula": "Al2SiO5", "space_group": "Pnma", "property": "refractive index and optical absorption", "method": {"name": "r²SCAN by independent particles, moved to HSE06's gap, without excitons, local fields, phonons or spin–orbit coupling", "program": "dft", "known_error": "In our tests on 54 crystals with direct gaps over 1.2 eV, it missed the refractive index measured below the gap by 3% on average, while Abbe numbers were about a quarter too high, and absorption near the edge was often only half the measured."}, "notes": ["The onsets share the error of HSE06's gap. In our tests on 19 crystals other than halides to which it gave over 6 eV, HSE06 missed the measured gap, mostly an edge of absorption, by 0.65 eV on average, and was usually too narrow.", "Coordinates of k are in the reciprocal axes of the conventional cell.", "The remaining notes are on the crystal's structure and ground state.", "The gap in r²SCAN is typically 20 to 30% too narrow, by our tests."], "values": {"refractive_index_at_long_wavelengths": 1.62, "electronic_permittivity": 2.63, "refractive_index_at_589_nm": 1.63, "refractive_index_at_589_nm_by_polarisation": {"along a": 1.63, "along b": 1.64, "along c": 1.63}, "birefringence_at_long_wavelengths": 0.017, "birefringence_at_589_nm": 0.017, "abbe_number": 85, "onset_of_direct_absorption_at_1_per_μm_eV": 7.43, "onset_above_band_gap_eV": 0.36, "onset_of_direct_absorption_at_10_per_μm_eV": 8.59, "direct_absorption_at_589_nm_per_μm": 0, "efficiency_of_an_ideal_solar_cell_0.5_μm_thick_by_direct_absorption_percent": 0.0}, "measured": ["Measured: refractive index 1.66 (sillimanite, at 589 nm, single average value).", "Measured: refractive index 1.66 (sillimanite, at 589 nm).", "Measured: refractive index 1.667 (sillimanite, single crystal, at 589 nm, mean of principal indices).", "Measured: refractive index 1.66 (sillimanite, at 589 nm, average over directions).", "Measured: refractive index 1.65 (sillimanite, average index).", "Measured: size of the birefringence 0.02 (sillimanite, single crystal, at 589 nm).", "Measured: size of the birefringence 0.022 (sillimanite, single crystal, at 589 nm).", "Measured: size of the birefringence 0.021 (sillimanite, single crystal, visible)."], "structure": {"cell": {"a": 7.68, "b": 5.766, "c": 7.5}, "sites": [["Al", "4a", 0, 0, 0], ["Al", "4c", 0.1548, 0.25, 0.3574], ["Si", "4c", 0.3403, 0.25, 0.8464], ["O", "4c", 0.0018, 0.25, 0.5231], ["O", "4c", 0.0665, 0.25, 0.143], ["O", "4c", 0.4091, 0.25, 0.6399], ["O", "8d", 0.2227, 0.0142, 0.8743]], "relaxed_in": "r²SCAN", "starting_structure": "a measured one from the Crystallography Open Database"}, "ground_state": {"method": "r²SCAN", "program": "dft", "energy_above_hull_meV_per_atom": 0, "magnetic_order": "none"}, "notes_on_the_results": {"notes": ["Every transition is moved up by 1.11 eV, which makes the least direct gap 7.23 eV, as in HSE06. The band gap in HSE06 is 7.07 eV, and without phonons nothing is absorbed between the two.", "The transition across r²SCAN's least direct gap, at a point near k = (0, 0.03, 0), is forbidden or nearly so: its Kane energy 2|p|²/m is under 0.01 eV. The first transition at that point whose mean Kane energy is 1 eV or more lies 0.63 eV higher.", "Some polarisation reaches 1 per μm at 7.31 eV, and at 7.53 eV all of them do, a spread of 0.22 eV. By axis, it is first reached at 7.50 eV along a, 7.31 eV along b and 7.53 eV along c.", "Up to 14 eV, the mean ε₂, smoothed, has a peak of 2.9 at 12.0 eV."]}, "run_times": {"this_property": ["HSE06 single point with band energies (32 atoms, 16 k-points, bands at 2 k-points): 62 s on 16 vCPUs (AMD EPYC).", "r²SCAN single point with independent-particle optics, 2 runs (32 atoms, 48 k-points): 28 s (1 k-point for the optics, 58 empty bands) and 7.7 min (85 empty bands) on 4 vCPUs (Intel Xeon).", "Together these used 49 vCPU-minutes."]}}